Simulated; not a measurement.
{"formula": "TiNb2In2", "space_group": "R-3m", "property": "magnetic ordering temperature, exchange couplings and magnons", "method": {"name": "r²SCAN linear response, with a classical Monte Carlo", "program": "The DFT code and UppASD 6.0.2"}, "notes": ["The spins are turned slightly, with all the electrons free to relax, and the energy is mapped on E = −Σ J e·e over pairs of unit vectors, so a positive J favours parallel spins.", "The Curie–Weiss temperature is much rougher than an ordering temperature, and can have the wrong sign where couplings compete.", "A coupling's neighbours are the number of such pairs that an atom of its first site has, on average."], "caution": "Some of these results are doubtful; see the notes after them.", "structure": {"cell": {"a": 4.785, "c": 14.479}, "sites": [["Ti", "3a", 0, 0, 0], ["Nb", "6c", 0, 0, 0.1926], ["In", "6c", 0, 0, 0.4014]], "relaxed_in": "r²SCAN", "starting_structure": "a calculated one from the Alexandria database"}, "values": {"curie_temperature_K": 55, "mean_field_temperature_K": 70, "curie_weiss_temperature_K": 70, "model_keeps_the_order": true, "magnon_bandwidth_meV": 186, "spin_wave_stiffness_meV_Å2": 567, "exchange_stiffness_pJ_per_m": 1.3, "mean_spins_with_what_they_induce_μB": {"Ti": 0.53}, "chief_couplings": [{"pair": "Ti–Ti", "distance_Å": 4.78, "neighbours": 6, "J_meV": -1.46}, {"pair": "Ti–Ti", "distance_Å": 5.56, "neighbours": 6, "J_meV": 3.19}, {"pair": "Ti–Ti", "distance_Å": 7.34, "neighbours": 6, "J_meV": 0.65}, {"pair": "Ti–Ti", "distance_Å": 10.04, "neighbours": 6, "J_meV": 0.18}, {"pair": "Ti–Ti", "distance_Å": 11.07, "neighbours": 12, "J_meV": 0.09}]}, "ground_state": {"method": "r²SCAN", "program": "dft", "energy_above_hull_meV_per_atom": 76, "magnetic_order": "ferromagnetic"}, "notes_on_the_results": {"notes": ["In this calculation it is a metal.", "All of one atom's couplings add up to: Ti +18.2 meV. The model fades them out between 12 and 24 Å, and each sum is of the faded ones, though the chief couplings are given whole.", "In the model this order is stable against every small turn, so no spiral, canting or other order lies lower.", "Moments this small change their size as they turn, which the model leaves out, so the temperatures may be wrong by a factor of two or more. Couplings that oppose this order cancel 36% of those that favour it. The Monte Carlo's figure is sensitive to errors in that share.", "The magnons are from linear spin-wave theory without anisotropy. Their stiffness is the geometric mean of three principal values that run from 360 to 1400 meV Å². The higher magnons would be broadened by the electrons' spin flips. The model holds these small moments at a fixed size, so its magnons may be far off.", "The response is on a k-mesh of 1,024 points, with a smearing of 0.1 eV.", "A metal's distant couplings converge slowly. In our test on 142 metals of up to 16 atoms, by the force theorem, a k-mesh 1.5 times as fine, with the couplings faded out by 36 Å, changed the mean-field temperature by a median 1%. It changed those stiffnesses and magnon speeds that we would give as values by a median 3%, and one in ten by over 14%, and it reversed the order's stability against small turns in 9 of the metals.", "The remaining notes are on the crystal's structure and ground state.", "DFT often gives a metal weak moments that the real one lacks, so this one's may not be real."]}, "run_times": {"this_property": ["r²SCAN single point (5 atoms, 196 k-points, spin-polarised, light settings): 14 s on 4 vCPUs (Intel Xeon).", "r²SCAN single point with exchange couplings (5 atoms, 1,024 k-points, spin-polarised): 6.0 min on 4 vCPUs (Intel Xeon).", "UppASD, classical Heisenberg Monte Carlo temperature scan with the model's ground state and spin waves (1 spin and 295 couplings per cell, supercells of some thousands of spins): 4.7 min on 2 vCPUs (AMD EPYC).", "Together these used 34 vCPU-minutes."]}}